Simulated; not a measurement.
{"material": "amorphous Sc₂O₃ on Si", "family": "amorphous oxides melted in DFT on cubic channels", "design": {"channel": "Si", "host": "Sc", "guest": null, "share": 0.4, "nitrogen": 0}, "what": "one periodic stack of amorphous Sc₂O₃ and Si(001), with two interfaces", "formula": "Sc46O85Si88", "method": "A stack is periodic, with two abrupt interfaces on Si(001), and has no native oxide, interlayer, hydrogen or fixed charge. The insulator has just enough extra anions to take the electrons of the faces' cut bonds. The insulator was first melted and quenched between the faces by the learned potential PET-MAD. It was melted again by Langevin dynamics in r²SCAN (420 eV, Γ point, steps of 3 fs, every mass set to 25 u), for 3.6 ps at 4500 K, and cooled over 8.1 ps. The channel was held as the potential had left it, and its outer three planes were freed below 1100 K. Then r²SCAN relaxed it for up to about eight steps at one k-point, with the channel's inner planes held, and lined up the two sides by the potentials at their atoms. The insulator's edges are medians over 6 cells of the glass alone, which PET-MAD quenched and r²SCAN relaxed. They are from PBE0 with 1/ε∞ of exact exchange, in one snapshot of PET-MAD's zero-point and 300 K vibrations. The channel's edges are HSE06's at r²SCAN's lattice, with the valence edge raised as spin–orbit coupling raises r²SCAN's. The code is our DFT code, but for the channel's lattice and spin–orbit shift and the glass's ε∞, which are VASP's.", "check_against_measurements": {"summary": "This method failed its check, on eight pairs whose measured values were already known, all by internal photoemission in one group. The insulator's conduction edge over the channel's valence edge was 0.46 eV off about its mean miss (root mean square), where 0.35 was asked. The same stacks gave about 0.6 without the DFT melt, and one value for every pair would give 0.22. The edge lay 0.4 eV too low on silicon, on average, with ZrO₂'s 0.9 eV too low, and 0.4 eV too high on Ge and GaAs. Barriers for holes weren't scored. The channel's gap, which the barrier for electrons subtracts, is unchecked, as are the density, the permittivity and the bonds.", "properties": {}}, "caveats": ["The channel's faces keep much of the shape that the potential gave them. In trials, about three quarters of silicon's bonds to the insulator outlasted the DFT melt, and a third of Ge's and GaAs's. A silica-rich glass may melt only in part, as half or more of a silica layer's bonds outlasted it too.", "A stack has a gap if r²SCAN gives it over 0.3 eV at its one k-point. The others are averaged in, and the mean is unsound if they are the majority.", "By our own rule, a cell is partly crystallised if its cations' strongest Bragg peak is over half a perfect crystal's. Glassy ones have 0.15 to 0.4 of it, and some lie between.", "The hybrid's gaps of these glasses can miss those of real films by about 2 eV either way. Silica's is 9.9 eV against a measured 8.9 (Afanas'ev and Stesmans, 2000)."], "against_photoemission": "In this design's mean, the insulator's conduction edge over the channel's valence edge is 0.57 eV below one group's measured value, and the barrier for holes is 0.70 eV above what follows from that group's gap of the insulator. Without the DFT melt, the insulator's conduction edge over the channel's valence edge is 0.62 eV below one group's measured value, and the barrier for holes is 0.74 eV above what follows from that group's gap of the insulator.", "this_stack": {"electron_barrier_ev": 1.321, "hole_barrier_ev": 3.339, "r2scan_gap_at_one_k_point_ev": 0.985}, "mean_of_all_stacks": {"electron_barrier_ev": 1.412, "hole_barrier_ev": 3.248, "percent_with_a_gap": 100.0}, "partly_crystallised": false, "strongest_bragg_peak_of_the_cations": 0.323, "mean_atom_of_the_channel_faces": {"bonds_to_insulator_anions": 2.0, "bonds_to_insulator_cations": 0.0, "bonds_along_the_face": 0.0, "share_with_under_four_bonds": 0.0}, "largest_force_left_ev_angstrom": 0.062, "without_the_dft_melt": {"electron_barrier_ev": 1.599, "hole_barrier_ev": 3.061}, "share_of_face_bonds_that_outlasted_the_dft_melt": 0.81, "share_of_insulator_bonds_that_outlasted_it": 0.11, "oxygen_oxygen_bonds": 0, "structure_from_learned_potential": {"lattice_angstrom": [[10.88, 0.0, 0.0], [0.0, 10.88, 0.0], [0.0, 0.0, 30.006]], "sites_fractional": [["Si", 0.9691, 0.9708, 0.4583], ["Si", 0.262, 0.2678, 0.4539], ["Si", 0.9835, 0.4843, 0.4545], ["Si", 0.2659, 0.7692, 0.4527], ["Si", 0.4762, 0.9753, 0.4546], ["Si", 0.7753, 0.2727, 0.457], ["Si", 0.4758, 0.4706, 0.4582], ["Si", 0.7659, 0.7627, 0.4492], ["Si", 0.1253, 0.3773, 0.4083], ["Si", 0.3738, 0.1249, 0.4101], ["Si", 0.1215, 0.878, 0.4101], ["Si", 0.3774, 0.6221, 0.4111], ["Si", 0.6269, 0.3752, 0.4117], ["Si", 0.8765, 0.125, 0.4117], ["Si", 0.6241, 0.8776, 0.408], ["Si", 0.8797, 0.6248, 0.4067], ["Si", 0.001, 0.2479, 0.3639], ["Si", 0.2476, 0.0022, 0.3638], ["Si", 0.0039, 0.7506, 0.3625], ["Si", 0.2502, 0.503, 0.3634], ["Si", 0.5029, 0.2488, 0.3645], ["Si", 0.7497, 0.0046, 0.3637], ["Si", 0.5005, 0.7475, 0.3637], ["Si", 0.7479, 0.5002, 0.3636], ["Si", 0.125, 0.125, 0.3173], ["Si", 0.375, 0.375, 0.3173], ["Si", 0.125, 0.625, 0.3173], ["Si", 0.375, 0.875, 0.3173], ["Si", 0.625, 0.125, 0.3173], ["Si", 0.875, 0.375, 0.3173], ["Si", 0.625, 0.625, 0.3173], ["Si", 0.875, 0.875, 0.3173], ["Si", 0.0, 0.0, 0.2719], ["Si", 0.25, 0.25, 0.2719], ["Si", 0.0, 0.5, 0.2719], ["Si", 0.25, 0.75, 0.2719], ["Si", 0.5, 0.0, 0.2719], ["Si", 0.75, 0.25, 0.2719], ["Si", 0.5, 0.5, 0.2719], ["Si", 0.75, 0.75, 0.2719], ["Si", 0.125, 0.375, 0.2266], ["Si", 0.375, 0.125, 0.2266], ["Si", 0.125, 0.875, 0.2266], ["Si", 0.375, 0.625, 0.2266], ["Si", 0.625, 0.375, 0.2266], ["Si", 0.875, 0.125, 0.2266], ["Si", 0.625, 0.875, 0.2266], ["Si", 0.875, 0.625, 0.2266], ["Si", 0.0, 0.25, 0.1813], ["Si", 0.25, 0.0, 0.1813], ["Si", 0.0, 0.75, 0.1813], ["Si", 0.25, 0.5, 0.1813], ["Si", 0.5, 0.25, 0.1813], ["Si", 0.75, 0.0, 0.1813], ["Si", 0.5, 0.75, 0.1813], ["Si", 0.75, 0.5, 0.1813], ["Si", 0.125, 0.125, 0.136], ["Si", 0.375, 0.375, 0.136], ["Si", 0.125, 0.625, 0.136], ["Si", 0.375, 0.875, 0.136], ["Si", 0.625, 0.125, 0.136], ["Si", 0.875, 0.375, 0.136], ["Si", 0.625, 0.625, 0.136], ["Si", 0.875, 0.875, 0.136], ["Si", 0.0035, 0.9953, 0.0895], ["Si", 0.2512, 0.2481, 0.0876], ["Si", 0.003, 0.4967, 0.0893], ["Si", 0.2542, 0.7425, 0.0907], ["Si", 0.5003, 0.0003, 0.0883], ["Si", 0.7588, 0.2418, 0.0915], ["Si", 0.5006, 0.499, 0.0898], ["Si", 0.7527, 0.7469, 0.0879], ["Si", 0.1249, 0.3709, 0.0409], ["Si", 0.3717, 0.1219, 0.0395], ["Si", 0.1248, 0.8612, 0.0459], ["Si", 0.3754, 0.6187, 0.0419], ["Si", 0.6332, 0.3698, 0.0495], ["Si", 0.8832, 0.119, 0.0425], ["Si", 0.6274, 0.8727, 0.042], ["Si", 0.8786, 0.6174, 0.0421], ["Si", 0.9793, 0.2661, 0.9945], ["Si", 0.2568, 0.9666, 0.9982], ["Si", 0.0258, 0.7188, 0.9967], ["Si", 0.2344, 0.509, 0.9939], ["Si", 0.5361, 0.2294, 0.003], ["Si", 0.7437, 0.0108, 0.9961], ["Si", 0.4746, 0.7724, 0.9986], ["Si", 0.7681, 0.4691, 0.0001], ["O", 0.2676, 0.0419, 0.568], ["Sc", 0.6988, 0.6613, 0.8174], ["Sc", 0.431, 0.4067, 0.5628], ["O", 0.5437, 0.5172, 0.595], ["O", 0.1279, 0.6957, 0.8822], ["O", 0.9948, 0.3649, 0.8064], ["O", 0.5192, 0.7587, 0.5629], ["Sc", 0.175, 0.1452, 0.9128], ["O", 0.5517, 0.7318, 0.6543], ["O", 0.4704, 0.52, 0.7428], ["O", 0.2773, 0.7845, 0.5862], ["O", 0.7863, 0.9905, 0.9447], ["O", 0.5931, 0.2644, 0.7555], ["O", 0.1904, 0.213, 0.4959], ["O", 0.9794, 0.126, 0.6979], ["O", 0.4952, 0.9845, 0.6002], ["Sc", 0.967, 0.3254, 0.8813], ["Sc", 0.931, 0.6609, 0.8904], ["O", 0.3275, 0.1839, 0.8162], ["Sc", 0.1839, 0.5216, 0.8864], ["O", 0.7859, 0.2772, 0.6374], ["Sc", 0.402, 0.4008, 0.689], ["Sc", 0.645, 0.6247, 0.5426], ["O", 0.7926, 0.2581, 0.8787], ["O", 0.827, 0.3709, 0.7408], ["O", 0.026, 0.6589, 0.7499], ["O", 0.721, 0.212, 0.5015], ["Sc", 0.393, 0.903, 0.5512], ["O", 0.0236, 0.2267, 0.9445], ["Sc", 0.1711, 0.4162, 0.6178], ["O", 0.5212, 0.5027, 0.5083], ["O", 0.549, 0.2421, 0.8651], ["O", 0.2571, 0.0566, 0.6566], ["O", 0.5404, 0.8383, 0.7317], ["Sc", 0.4422, 0.5321, 0.8147], ["Sc", 0.1664, 0.9038, 0.6272], ["O", 0.0309, 0.5342, 0.503], ["O", 0.8822, 0.3765, 0.4746], ["Sc", 0.4048, 0.9593, 0.6919], ["O", 0.7725, 0.7575, 0.5679], ["O", 0.0247, 0.7909, 0.5837], ["O", 0.5175, 0.0131, 0.505], ["Sc", 0.5924, 0.5985, 0.9152], ["O", 0.1134, 0.0342, 0.8667], ["O", 0.3697, 0.8725, 0.4713], ["O", 0.3029, 0.8119, 0.6768], ["Sc", 0.6507, 0.4507, 0.7426], ["O", 0.2775, 0.4531, 0.9451], ["O", 0.977, 0.7733, 0.9494], ["Sc", 0.9272, 0.2215, 0.7607], ["O", 0.888, 0.627, 0.8235], ["O", 0.7043, 0.5156, 0.9552], ["O", 0.006, 0.0459, 0.6017], ["O", 0.0602, 0.8639, 0.6786], ["Sc", 0.6824, 0.276, 0.8213], ["O", 0.6931, 0.6763, 0.4827], ["Sc", 0.1758, 0.1667, 0.7063], ["O", 0.0051, 0.0137, 0.5093], ["O", 0.7318, 0.6981, 0.8874], ["Sc", 0.9024, 0.9219, 0.5616], ["O", 0.7971, 0.1348, 0.7937], ["Sc", 0.6242, 0.117, 0.5453], ["Sc", 0.8843, 0.672, 0.6113], ["Sc", 0.1912, 0.3165, 0.8073], ["O", 0.0866, 0.8915, 0.7787], ["O", 0.7349, 0.0542, 0.7047], ["O", 0.8329, 0.8559, 0.7387], ["Sc", 0.7013, 0.4481, 0.629], ["O", 0.5056, 0.2371, 0.5701], ["O", 0.3684, 0.3664, 0.4717], ["Sc", 0.1971, 0.0218, 0.8056], ["O", 0.7388, 0.6169, 0.7511], ["O", 0.8639, 0.8644, 0.4725], ["O", 0.6385, 0.1225, 0.9866], ["O", 0.5317, 0.0305, 0.7931], ["Sc", 0.9239, 0.5193, 0.7704], ["O", 0.5883, 0.3903, 0.6786], ["Sc", 0.1542, 0.7819, 0.7309], ["Sc", 0.4305, 0.1691, 0.7605], ["Sc", 0.7111, 0.7364, 0.6983], ["O", 0.8662, 0.3622, 0.9839], ["O", 0.1767, 0.9871, 0.9526], ["O", 0.5206, 0.7214, 0.9517], ["Sc", 0.6563, 0.2081, 0.6887], ["O", 0.781, 0.5886, 0.6593], ["O", 0.1329, 0.6173, 0.9817], ["Sc", 0.9332, 0.8002, 0.7946], ["O", 0.3542, 0.1559, 0.9104], ["Sc", 0.7017, 0.9866, 0.7682], ["O", 0.5166, 0.696, 0.8242], ["O", 0.3358, 0.3256, 0.6232], ["Sc", 0.7524, 0.8873, 0.8844], ["O", 0.7412, 0.0026, 0.5743], ["O", 0.9994, 0.4925, 0.8988], ["O", 0.3111, 0.023, 0.7434], ["Sc", 0.9611, 0.2127, 0.6373], ["O", 0.1561, 0.3079, 0.8741], ["O", 0.2641, 0.4828, 0.8249], ["Sc", 0.4425, 0.8454, 0.7942], ["O", 0.6134, 0.0135, 0.8846], ["O", 0.049, 0.2942, 0.5774], ["Sc", 0.4212, 0.6846, 0.7105], ["Sc", 0.4149, 0.3318, 0.9068], ["O", 0.7375, 0.8498, 0.8159], ["O", 0.7987, 0.8345, 0.6484], ["Sc", 0.4105, 0.6596, 0.6119], ["Sc", 0.1167, 0.128, 0.5479], ["O", 0.2036, 0.7207, 0.4971], ["Sc", 0.3901, 0.1425, 0.6154], ["O", 0.3705, 0.8751, 0.9852], ["O", 0.3185, 0.7363, 0.7622], ["O", 0.3368, 0.9322, 0.8382], ["Sc", 0.4478, 0.0721, 0.8584], ["O", 0.6402, 0.4636, 0.8122], ["O", 0.4659, 0.4962, 0.882], ["O", 0.2847, 0.5299, 0.5734], ["O", 0.934, 0.8472, 0.8667], ["O", 0.3045, 0.2929, 0.7315], ["Sc", 0.8977, 0.953, 0.688], ["Sc", 0.1513, 0.6626, 0.5557], ["Sc", 0.6676, 0.1663, 0.9154], ["O", 0.034, 0.5422, 0.5951], ["O", 0.5341, 0.2946, 0.9538], ["O", 0.3379, 0.5591, 0.6658], ["O", 0.7901, 0.5095, 0.5704], ["O", 0.1086, 0.1702, 0.7714], ["Sc", 0.6432, 0.8576, 0.6052], ["Sc", 0.0945, 0.8702, 0.901], ["O", 0.4847, 0.1372, 0.6799], ["Sc", 0.9446, 0.4333, 0.5496], ["O", 0.1024, 0.3099, 0.6658]]}, "structure_after_r2scan_melt": {"lattice_angstrom": [[10.88, 0.0, 0.0], [0.0, 10.88, 0.0], [0.0, 0.0, 30.006]], "sites_fractional": [["Si", 0.9878, 0.9757, 0.4595], ["Si", 0.2762, 0.2729, 0.4555], ["Si", 0.9855, 0.4791, 0.4575], ["Si", 0.2699, 0.773, 0.4495], ["Si", 0.4829, 0.9724, 0.4535], ["Si", 0.7634, 0.2803, 0.457], ["Si", 0.4927, 0.4742, 0.4541], ["Si", 0.7703, 0.775, 0.4517], ["Si", 0.1272, 0.375, 0.4106], ["Si", 0.3801, 0.1266, 0.4112], ["Si", 0.1242, 0.8797, 0.4074], ["Si", 0.3801, 0.6227, 0.4108], ["Si", 0.6324, 0.3751, 0.4066], ["Si", 0.8763, 0.127, 0.4172], ["Si", 0.6239, 0.8759, 0.4067], ["Si", 0.8794, 0.6251, 0.4113], ["Si", 0.9981, 0.2459, 0.3655], ["Si", 0.2541, 0.0038, 0.3634], ["Si", 0.9998, 0.7496, 0.3625], ["Si", 0.2497, 0.5027, 0.3634], ["Si", 0.5018, 0.2494, 0.3627], ["Si", 0.7525, 0.0073, 0.3649], ["Si", 0.4987, 0.7478, 0.3623], ["Si", 0.7547, 0.5054, 0.3632], ["Si", 0.125, 0.125, 0.3173], ["Si", 0.375, 0.375, 0.3173], ["Si", 0.125, 0.625, 0.3173], ["Si", 0.375, 0.875, 0.3173], ["Si", 0.625, 0.125, 0.3173], ["Si", 0.875, 0.375, 0.3173], ["Si", 0.625, 0.625, 0.3173], ["Si", 0.875, 0.875, 0.3173], ["Si", 0.0, 0.0, 0.2719], ["Si", 0.25, 0.25, 0.2719], ["Si", 0.0, 0.5, 0.2719], ["Si", 0.25, 0.75, 0.2719], ["Si", 0.5, 0.0, 0.2719], ["Si", 0.75, 0.25, 0.2719], ["Si", 0.5, 0.5, 0.2719], ["Si", 0.75, 0.75, 0.2719], ["Si", 0.125, 0.375, 0.2266], ["Si", 0.375, 0.125, 0.2266], ["Si", 0.125, 0.875, 0.2266], ["Si", 0.375, 0.625, 0.2266], ["Si", 0.625, 0.375, 0.2266], ["Si", 0.875, 0.125, 0.2266], ["Si", 0.625, 0.875, 0.2266], ["Si", 0.875, 0.625, 0.2266], ["Si", 0.0, 0.25, 0.1813], ["Si", 0.25, 0.0, 0.1813], ["Si", 0.0, 0.75, 0.1813], ["Si", 0.25, 0.5, 0.1813], ["Si", 0.5, 0.25, 0.1813], ["Si", 0.75, 0.0, 0.1813], ["Si", 0.5, 0.75, 0.1813], ["Si", 0.75, 0.5, 0.1813], ["Si", 0.125, 0.125, 0.136], ["Si", 0.375, 0.375, 0.136], ["Si", 0.125, 0.625, 0.136], ["Si", 0.375, 0.875, 0.136], ["Si", 0.625, 0.125, 0.136], ["Si", 0.875, 0.375, 0.136], ["Si", 0.625, 0.625, 0.136], ["Si", 0.875, 0.875, 0.136], ["Si", 0.0039, 0.0003, 0.0877], ["Si", 0.2508, 0.2481, 0.0888], ["Si", 0.9987, 0.4974, 0.0885], ["Si", 0.2489, 0.7516, 0.0893], ["Si", 0.5058, 0.9936, 0.0904], ["Si", 0.7498, 0.2483, 0.0909], ["Si", 0.4997, 0.4994, 0.0864], ["Si", 0.7501, 0.7488, 0.0886], ["Si", 0.1298, 0.375, 0.0405], ["Si", 0.376, 0.1156, 0.0461], ["Si", 0.125, 0.8722, 0.0394], ["Si", 0.3732, 0.623, 0.042], ["Si", 0.6264, 0.3681, 0.0434], ["Si", 0.8743, 0.1274, 0.0431], ["Si", 0.6261, 0.8733, 0.0418], ["Si", 0.8739, 0.6234, 0.0423], ["Si", 0.9786, 0.2748, 0.9981], ["Si", 0.2784, 0.9809, 0.9969], ["Si", 0.0182, 0.7228, 0.9955], ["Si", 0.2355, 0.5208, 0.9938], ["Si", 0.5213, 0.2148, 0.0019], ["Si", 0.7359, 0.0176, 0.9963], ["Si", 0.4785, 0.7671, 0.9972], ["Si", 0.7648, 0.4781, 0.9986], ["O", 0.0899, 0.912, 0.5947], ["Sc", 0.6017, 0.6308, 0.8987], ["Sc", 0.9502, 0.5089, 0.5697], ["O", 0.4236, 0.231, 0.5825], ["O", 0.0072, 0.2026, 0.8585], ["O", 0.3713, 0.1223, 0.6817], ["O", 0.1456, 0.1569, 0.6131], ["Sc", 0.2236, 0.9968, 0.6363], ["O", 0.0953, 0.4209, 0.7822], ["O", 0.9459, 0.7296, 0.8362], ["O", 0.838, 0.8557, 0.7576], ["O", 0.7851, 0.9631, 0.9505], ["O", 0.4908, 0.9885, 0.8882], ["O", 0.2277, 0.2268, 0.5037], ["O", 0.8532, 0.3115, 0.7231], ["O", 0.1408, 0.922, 0.6925], ["Sc", 0.9355, 0.3339, 0.8997], ["Sc", 0.8622, 0.8536, 0.9054], ["O", 0.5903, 0.4591, 0.8728], ["Sc", 0.4041, 0.1385, 0.9017], ["O", 0.8385, 0.9118, 0.593], ["Sc", 0.6758, 0.5939, 0.5416], ["Sc", 0.233, 0.2738, 0.566], ["O", 0.5088, 0.7165, 0.9472], ["O", 0.9544, 0.1089, 0.7587], ["O", 0.8562, 0.0224, 0.686], ["O", 0.682, 0.2592, 0.5009], ["Sc", 0.2069, 0.8778, 0.542], ["O", 0.0228, 0.2269, 0.9481], ["Sc", 0.0371, 0.2757, 0.7451], ["O", 0.5541, 0.5247, 0.5], ["O", 0.9116, 0.5809, 0.7496], ["O", 0.8142, 0.0746, 0.5316], ["O", 0.3717, 0.4141, 0.7474], ["Sc", 0.6991, 0.3308, 0.8348], ["Sc", 0.7823, 0.4589, 0.7531], ["O", 0.9167, 0.4665, 0.6442], ["O", 0.8794, 0.375, 0.4694], ["Sc", 0.4816, 0.0315, 0.7306], ["O", 0.6497, 0.6738, 0.7714], ["O", 0.775, 0.4386, 0.5606], ["O", 0.1681, 0.6306, 0.7149], ["Sc", 0.4409, 0.3172, 0.8029], ["O", 0.6458, 0.8355, 0.6752], ["O", 0.3645, 0.8821, 0.4701], ["O", 0.9195, 0.7393, 0.6754], ["Sc", 0.7331, 0.5026, 0.632], ["O", 0.2851, 0.4839, 0.9447], ["O", 0.9598, 0.7614, 0.9487], ["Sc", 0.7585, 0.7883, 0.8134], ["O", 0.7622, 0.286, 0.8952], ["O", 0.6872, 0.5113, 0.9528], ["O", 0.8174, 0.6508, 0.5894], ["O", 0.0709, 0.6455, 0.5882], ["Sc", 0.7525, 0.7392, 0.7141], ["O", 0.7131, 0.7455, 0.5018], ["Sc", 0.7179, 0.9803, 0.6439], ["O", 0.0562, 0.9869, 0.5087], ["O", 0.8452, 0.4316, 0.818], ["Sc", 0.7178, 0.9215, 0.5363], ["O", 0.2268, 0.7339, 0.8991], ["Sc", 0.4801, 0.0586, 0.5596], ["Sc", 0.9903, 0.558, 0.8174], ["Sc", 0.1611, 0.3056, 0.8327], ["O", 0.58, 0.9233, 0.7935], ["O", 0.3155, 0.7359, 0.5699], ["O", 0.3595, 0.8418, 0.6563], ["Sc", 0.0043, 0.5797, 0.692], ["O", 0.5553, 0.0136, 0.4994], ["O", 0.3843, 0.3728, 0.4651], ["Sc", 0.4413, 0.7976, 0.8004], ["O", 0.3465, 0.915, 0.7519], ["O", 0.8715, 0.8797, 0.4691], ["O", 0.6315, 0.1242, 0.9846], ["O", 0.1933, 0.2066, 0.7746], ["Sc", 0.3042, 0.2896, 0.7024], ["O", 0.3892, 0.666, 0.7551], ["Sc", 0.2699, 0.7929, 0.7083], ["Sc", 0.1256, 0.808, 0.8474], ["Sc", 0.9799, 0.9385, 0.726], ["O", 0.8773, 0.3835, 0.9788], ["O", 0.4309, 0.1462, 0.7776], ["O", 0.0709, 0.4487, 0.8738], ["Sc", 0.9531, 0.7723, 0.6107], ["O", 0.627, 0.1062, 0.5996], ["O", 0.1222, 0.6171, 0.9858], ["Sc", 0.6112, 0.3531, 0.9246], ["O", 0.0854, 0.9454, 0.7953], ["Sc", 0.9377, 0.0461, 0.8236], ["O", 0.3769, 0.8731, 0.9798], ["O", 0.318, 0.9901, 0.5748], ["Sc", 0.1119, 0.0984, 0.9075], ["O", 0.7269, 0.1666, 0.7998], ["O", 0.4081, 0.3678, 0.6571], ["O", 0.6228, 0.1112, 0.6943], ["Sc", 0.7399, 0.2427, 0.5635], ["O", 0.0255, 0.9549, 0.8818], ["O", 0.248, 0.1518, 0.8638], ["Sc", 0.2433, 0.5414, 0.7692], ["O", 0.7899, 0.9588, 0.8473], ["O", 0.0375, 0.5294, 0.5058], ["Sc", 0.5244, 0.2117, 0.6445], ["Sc", 0.2533, 0.0319, 0.7964], ["O", 0.6017, 0.4037, 0.7781], ["O", 0.5697, 0.886, 0.5777], ["Sc", 0.2049, 0.5979, 0.546], ["Sc", 0.962, 0.0492, 0.5696], ["O", 0.0762, 0.3759, 0.5804], ["Sc", 0.7821, 0.1454, 0.7316], ["O", 0.2585, 0.0481, 0.9477], ["O", 0.1236, 0.3225, 0.6909], ["O", 0.3086, 0.4195, 0.8372], ["Sc", 0.3879, 0.8276, 0.9], ["O", 0.4685, 0.7059, 0.8588], ["O", 0.7331, 0.7374, 0.8795], ["O", 0.1946, 0.7303, 0.4952], ["O", 0.3036, 0.8895, 0.8382], ["O", 0.5271, 0.2262, 0.8596], ["Sc", 0.0158, 0.2923, 0.6327], ["Sc", 0.531, 0.5474, 0.7415], ["Sc", 0.6202, 0.0499, 0.838], ["O", 0.5611, 0.5934, 0.5986], ["O", 0.4641, 0.2547, 0.9527], ["O", 0.3058, 0.4524, 0.5634], ["O", 0.683, 0.549, 0.6988], ["O", 0.8836, 0.1964, 0.6032], ["Sc", 0.459, 0.4253, 0.5957], ["Sc", 0.2373, 0.5506, 0.884], ["O", 0.6332, 0.349, 0.6204], ["Sc", 0.46, 0.7683, 0.6069], ["O", 0.172, 0.6345, 0.8208]]}, "structure_after_r2scan": {"lattice_angstrom": [[10.88, 0.0, 0.0], [0.0, 10.88, 0.0], [0.0, 0.0, 30.006]], "sites_fractional": [["Si", 0.9877, 0.9763, 0.4604], ["Si", 0.2758, 0.2722, 0.4551], ["Si", 0.9837, 0.4767, 0.4579], ["Si", 0.2666, 0.7744, 0.4498], ["Si", 0.4823, 0.9722, 0.4531], ["Si", 0.7602, 0.2809, 0.457], ["Si", 0.4866, 0.479, 0.4547], ["Si", 0.7714, 0.7731, 0.4533], ["Si", 0.1269, 0.3742, 0.4108], ["Si", 0.3793, 0.1253, 0.4106], ["Si", 0.1221, 0.8803, 0.4075], ["Si", 0.3779, 0.6244, 0.4103], ["Si", 0.6264, 0.3783, 0.4071], ["Si", 0.8761, 0.1278, 0.4167], ["Si", 0.6259, 0.8716, 0.4071], ["Si", 0.8799, 0.6232, 0.4118], ["Si", 0.9992, 0.2474, 0.3655], ["Si", 0.2509, 0.0047, 0.3632], ["Si", 0.0002, 0.7491, 0.3633], ["Si", 0.2491, 0.5014, 0.364], ["Si", 0.502, 0.2492, 0.363], ["Si", 0.7538, 0.0053, 0.3651], ["Si", 0.5, 0.7469, 0.3625], ["Si", 0.7516, 0.5045, 0.3632], ["Si", 0.125, 0.125, 0.3173], ["Si", 0.375, 0.375, 0.3173], ["Si", 0.125, 0.625, 0.3173], ["Si", 0.375, 0.875, 0.3173], ["Si", 0.625, 0.125, 0.3173], ["Si", 0.875, 0.375, 0.3173], ["Si", 0.625, 0.625, 0.3173], ["Si", 0.875, 0.875, 0.3173], ["Si", 0.0, 0.0, 0.2719], ["Si", 0.25, 0.25, 0.2719], ["Si", 0.0, 0.5, 0.2719], ["Si", 0.25, 0.75, 0.2719], ["Si", 0.5, 0.0, 0.2719], ["Si", 0.75, 0.25, 0.2719], ["Si", 0.5, 0.5, 0.2719], ["Si", 0.75, 0.75, 0.2719], ["Si", 0.125, 0.375, 0.2266], ["Si", 0.375, 0.125, 0.2266], ["Si", 0.125, 0.875, 0.2266], ["Si", 0.375, 0.625, 0.2266], ["Si", 0.625, 0.375, 0.2266], ["Si", 0.875, 0.125, 0.2266], ["Si", 0.625, 0.875, 0.2266], ["Si", 0.875, 0.625, 0.2266], ["Si", 0.0, 0.25, 0.1813], ["Si", 0.25, 0.0, 0.1813], ["Si", 0.0, 0.75, 0.1813], ["Si", 0.25, 0.5, 0.1813], ["Si", 0.5, 0.25, 0.1813], ["Si", 0.75, 0.0, 0.1813], ["Si", 0.5, 0.75, 0.1813], ["Si", 0.75, 0.5, 0.1813], ["Si", 0.125, 0.125, 0.136], ["Si", 0.375, 0.375, 0.136], ["Si", 0.125, 0.625, 0.136], ["Si", 0.375, 0.875, 0.136], ["Si", 0.625, 0.125, 0.136], ["Si", 0.875, 0.375, 0.136], ["Si", 0.625, 0.625, 0.136], ["Si", 0.875, 0.875, 0.136], ["Si", 0.0016, 1.0, 0.0884], ["Si", 0.2488, 0.2504, 0.0895], ["Si", 0.0018, 0.4979, 0.0899], ["Si", 0.2486, 0.7516, 0.0886], ["Si", 0.5035, 0.9951, 0.0907], ["Si", 0.7505, 0.2483, 0.0908], ["Si", 0.4994, 0.5005, 0.0884], ["Si", 0.7483, 0.7495, 0.0892], ["Si", 0.1292, 0.3767, 0.0418], ["Si", 0.374, 0.1187, 0.0468], ["Si", 0.1225, 0.8757, 0.04], ["Si", 0.3715, 0.6234, 0.0419], ["Si", 0.6259, 0.3701, 0.0439], ["Si", 0.873, 0.1247, 0.0436], ["Si", 0.6249, 0.8724, 0.0417], ["Si", 0.8759, 0.6246, 0.0448], ["Si", 0.9778, 0.2732, 0.0007], ["Si", 0.2739, 0.9845, 0.9974], ["Si", 0.0152, 0.7247, 0.9969], ["Si", 0.2298, 0.5212, 0.9936], ["Si", 0.5186, 0.2155, 0.0024], ["Si", 0.7335, 0.0165, 0.9974], ["Si", 0.4736, 0.7698, 0.9976], ["Si", 0.7702, 0.4818, 0.0001], ["O", 0.0835, 0.9059, 0.5951], ["Sc", 0.5964, 0.6349, 0.8986], ["Sc", 0.9459, 0.5072, 0.5696], ["O", 0.4158, 0.2323, 0.5817], ["O", 0.9954, 0.2015, 0.8612], ["O", 0.3617, 0.113, 0.6744], ["O", 0.1305, 0.1511, 0.6077], ["Sc", 0.2214, 0.0004, 0.6365], ["O", 0.0785, 0.4229, 0.7807], ["O", 0.9375, 0.7312, 0.8376], ["O", 0.8291, 0.8539, 0.7578], ["O", 0.7873, 0.9692, 0.9508], ["O", 0.4872, 0.9936, 0.8889], ["O", 0.225, 0.2207, 0.5022], ["O", 0.8433, 0.3103, 0.7247], ["O", 0.1312, 0.9248, 0.6917], ["Sc", 0.9306, 0.3328, 0.9042], ["Sc", 0.8573, 0.8541, 0.9066], ["O", 0.5799, 0.4577, 0.8772], ["Sc", 0.4018, 0.145, 0.9005], ["O", 0.8299, 0.9176, 0.5929], ["Sc", 0.6696, 0.5966, 0.5425], ["Sc", 0.2299, 0.2742, 0.5646], ["O", 0.504, 0.7235, 0.9471], ["O", 0.9396, 0.104, 0.7594], ["O", 0.8458, 0.0252, 0.6859], ["O", 0.6799, 0.2603, 0.5013], ["Sc", 0.2001, 0.8748, 0.5439], ["O", 0.0231, 0.2232, 0.9507], ["Sc", 0.0247, 0.2714, 0.7451], ["O", 0.547, 0.5294, 0.5005], ["O", 0.8958, 0.5881, 0.7493], ["O", 0.8166, 0.0806, 0.532], ["O", 0.3628, 0.4241, 0.7473], ["Sc", 0.6871, 0.333, 0.836], ["Sc", 0.7693, 0.4574, 0.7519], ["O", 0.9135, 0.4679, 0.6458], ["O", 0.874, 0.3774, 0.4693], ["Sc", 0.4685, 0.0328, 0.7267], ["O", 0.6309, 0.6894, 0.7729], ["O", 0.77, 0.441, 0.5613], ["O", 0.1567, 0.6311, 0.7143], ["Sc", 0.4283, 0.3232, 0.8009], ["O", 0.6349, 0.8432, 0.6763], ["O", 0.3664, 0.8802, 0.4695], ["O", 0.9116, 0.7467, 0.6764], ["Sc", 0.7264, 0.5043, 0.6314], ["O", 0.2735, 0.4824, 0.944], ["O", 0.9527, 0.7626, 0.9509], ["Sc", 0.7652, 0.7821, 0.815], ["O", 0.7558, 0.2899, 0.8978], ["O", 0.6944, 0.521, 0.9549], ["O", 0.8092, 0.6487, 0.591], ["O", 0.0615, 0.6474, 0.5863], ["Sc", 0.7387, 0.7425, 0.7143], ["O", 0.7133, 0.7469, 0.5035], ["Sc", 0.7088, 0.982, 0.6434], ["O", 0.0569, 0.9878, 0.5091], ["O", 0.8262, 0.4409, 0.8178], ["Sc", 0.7181, 0.9293, 0.5353], ["O", 0.2212, 0.731, 0.8986], ["Sc", 0.4754, 0.0576, 0.559], ["Sc", 0.9758, 0.5564, 0.8165], ["Sc", 0.1465, 0.3071, 0.8341], ["O", 0.5556, 0.9518, 0.7875], ["O", 0.3084, 0.7293, 0.5695], ["O", 0.3497, 0.8393, 0.656], ["Sc", 0.9908, 0.588, 0.6923], ["O", 0.5522, 0.0126, 0.4994], ["O", 0.3788, 0.3785, 0.4669], ["Sc", 0.4404, 0.806, 0.7981], ["O", 0.3345, 0.9195, 0.7515], ["O", 0.8687, 0.8819, 0.4706], ["O", 0.628, 0.1216, 0.9863], ["O", 0.1671, 0.1997, 0.7799], ["Sc", 0.3047, 0.276, 0.7057], ["O", 0.3759, 0.673, 0.7549], ["Sc", 0.2576, 0.7945, 0.7085], ["Sc", 0.117, 0.807, 0.8463], ["Sc", 0.9681, 0.9377, 0.7243], ["O", 0.8792, 0.3821, 0.9796], ["O", 0.402, 0.1736, 0.7616], ["O", 0.054, 0.4506, 0.8746], ["Sc", 0.941, 0.7739, 0.6099], ["O", 0.6218, 0.1085, 0.599], ["O", 0.118, 0.6194, 0.9862], ["Sc", 0.6157, 0.3646, 0.9296], ["O", 0.0794, 0.9415, 0.7954], ["Sc", 0.932, 0.0463, 0.8244], ["O", 0.3713, 0.876, 0.981], ["O", 0.3173, 0.9842, 0.5756], ["Sc", 0.1046, 0.0956, 0.9083], ["O", 0.7254, 0.1697, 0.802], ["O", 0.405, 0.3621, 0.6594], ["O", 0.6136, 0.1148, 0.6936], ["Sc", 0.7348, 0.2445, 0.5651], ["O", 0.0181, 0.9534, 0.8825], ["O", 0.2408, 0.1554, 0.8654], ["Sc", 0.2311, 0.5445, 0.7682], ["O", 0.7819, 0.9539, 0.8466], ["O", 0.033, 0.5256, 0.5062], ["Sc", 0.5181, 0.2109, 0.6435], ["Sc", 0.2425, 0.0313, 0.7959], ["O", 0.5918, 0.412, 0.7799], ["O", 0.5688, 0.8879, 0.5771], ["Sc", 0.1993, 0.5947, 0.5453], ["Sc", 0.9623, 0.0529, 0.5716], ["O", 0.0738, 0.3771, 0.5809], ["Sc", 0.7688, 0.1431, 0.7337], ["O", 0.2499, 0.05, 0.9483], ["O", 0.1221, 0.2976, 0.6911], ["O", 0.2956, 0.4197, 0.8365], ["Sc", 0.3796, 0.8305, 0.8995], ["O", 0.4707, 0.7205, 0.8577], ["O", 0.7304, 0.7351, 0.881], ["O", 0.1935, 0.7311, 0.4947], ["O", 0.2972, 0.8924, 0.8384], ["O", 0.517, 0.2202, 0.852], ["Sc", 0.013, 0.2906, 0.6331], ["Sc", 0.5189, 0.5554, 0.7428], ["Sc", 0.6158, 0.0487, 0.8383], ["O", 0.5544, 0.594, 0.5988], ["O", 0.4686, 0.259, 0.9523], ["O", 0.3017, 0.4517, 0.5641], ["O", 0.6699, 0.5515, 0.6989], ["O", 0.8794, 0.1976, 0.6047], ["Sc", 0.4528, 0.4281, 0.5982], ["Sc", 0.2213, 0.5508, 0.884], ["O", 0.6263, 0.3499, 0.6196], ["Sc", 0.4534, 0.7707, 0.6058], ["O", 0.1568, 0.6354, 0.8202]]}, "definitions": "The barrier for holes is the channel's valence edge less the insulator's, and that for electrons is the insulator's conduction edge less the channel's. By our own rule, the glass's valence edge passes over one filled level for every 20 anions, which in oxides usually puts it 0.2 to 0.7 eV under the highest, and with nitrogen can put it further. Its conduction edge passes over up to as many empty levels that are spread over fewer than ten atoms.", "run_times": ["r²SCAN and HSE06 on the channel's crystal in our DFT code (8 atoms): 26 s on 16 vCPUs (Intel Xeon).", "melt, quench and vibrations of the glass with PET-MAD, 6 runs (105 atoms): 959 to 2,937 s each on 4 vCPUs (AMD EPYC, Intel Xeon).", "r²SCAN relaxation of the glass in our DFT code, 6 runs (105 atoms): 75 to 466 s each on 16 vCPUs (AMD EPYC, Intel Xeon).", "levels of the glass in our DFT code, once with HSE06 and twice with dielectric-dependent PBE0, 6 runs (105 atoms): 253 to 497 s each on 16 vCPUs (AMD EPYC).", "melt and quench of the insulator on the channel with PET-MAD, 4 runs (219 atoms): 608 to 1,279 s each on 16 vCPUs (AMD EPYC, Intel Xeon).", "r²SCAN dynamics of the stack in our DFT code, 156 runs (219 atoms): 483 to 2,790 s each on 16 vCPUs (AMD EPYC, Intel Xeon).", "r²SCAN relaxation of the stack in our DFT code, 8 runs (219 atoms): 92 to 336 s each on 16 vCPUs (AMD EPYC)."]}